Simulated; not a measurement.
{"formula": "TiPO4", "space_group": "Cmcm", "property": "magnetic ordering temperature, exchange couplings and magnons", "method": {"name": "r²SCAN+U (U = 1.4 eV on Ti) fit to collinear orders' energies, with a classical Monte Carlo", "program": "The DFT code and UppASD 6.0.2", "known_error": "On oxides and fluorides with a U it was mostly too low, and came within a quarter of the measured ordering temperature for 7 of 9 in our first test but only 1 of 11 in a second, where it gave 0.1 to 2 times the measured one, and it was far too high for a ferromagnetic iodide."}, "notes": ["The couplings are from the energies of collinear orders, with the relaxed crystal held. 14 runs were made, in cells of up to 48 atoms. The k-meshes have 18 to 36 points.", "The model leaves out anisotropy, which can hold a collinear order against a small gain.", "The Curie–Weiss temperature is much rougher than an ordering temperature, and can have the wrong sign where couplings compete.", "A coupling's neighbours are the number of such pairs that an atom of its first site has, on average.", "With the same couplings, quantum spins S would have mean-field and Curie–Weiss temperatures (S + 1)/S times as large as these classical ones.", "With a U the couplings and magnons may still be too strong. Classical spins order too low, which can hide that in the temperature.", "The remaining notes are on the crystal's structure and ground state.", "r²SCAN+U can choose the wrong magnetic order, or give one to a crystal that really has none.", "A U can give moments to a compound with one d electron that really has none, as it does the metal SrVO₃, and VO₂, whose ions really pair."], "caution": "Some of these results are doubtful; see the notes after them.", "values": {"neel_temperature_K": null, "mean_field_temperature_K": null, "curie_weiss_temperature_K": -105, "model_keeps_the_order": false, "magnon_bandwidth_meV": null, "mean_spins_with_what_they_induce_μB": {"Ti": 1.0}, "chief_couplings": [{"pair": "Ti–Ti", "distance_Å": 3.22, "neighbours": 2, "spins": "opposed", "J_meV": -13.2}, {"pair": "Ti–Ti", "distance_Å": 4.77, "neighbours": 4, "spins": "parallel", "J_meV": 0.03}, {"pair": "Ti–Ti", "distance_Å": 5.3, "neighbours": 2, "spins": "parallel", "J_meV": -0.38}, {"pair": "Ti–Ti", "distance_Å": 5.76, "neighbours": 8, "spins": "opposed", "J_meV": -0.01}, {"pair": "Ti–Ti", "distance_Å": 6.2, "neighbours": 4, "spins": "opposed", "J_meV": -0.03}, {"pair": "Ti–Ti", "distance_Å": 6.43, "neighbours": 2, "spins": "parallel", "J_meV": 0.07}]}, "structure": {"cell": {"a": 5.304, "b": 7.935, "c": 6.434}, "sites": [["Ti", "4a", 0, 0, 0], ["P", "4c", 0, 0.3495, 0.25], ["O", "8f", 0, 0.2423, 0.0541], ["O", "8g", 0.2411, 0.4615, 0.25]], "relaxed_in": "r²SCAN+U (U = 1.4 eV on Ti)", "starting_structure": "a calculated one from the Open Quantum Materials Database"}, "ground_state": {"method": "r²SCAN+U", "program": "dft", "energy_above_hull_meV_per_atom": 0, "magnetic_order": "antiferromagnetic"}, "notes_on_the_results": {"notes": ["These values belong to the calculated collinear order, which may well not be the real one, and another order would have others. With no atom moved, an order that alternates from cell to cell lies 0.5 meV per Ti lower than the order that the search found.", "They are fitted to E = −Σ J e·e over pairs of unit vectors, so a positive J favours parallel spins. There are 6 couplings, out to 6.4 Å, which take in those of longer bonds. The fit misses the energies by 0.01 meV per spin, where those energies span 27 meV per spin.", "All of one atom's couplings add up to: Ti +26.1 meV. In such a sum each counts as positive where it favours this order. In the model, parallel spins lie 27 meV per spin above this order, with the structure held.", "Cooled in UppASD, the model ends in a spiral or canted state, 0.52 meV per spin below this order. That gain is 3.9% of the cooled state's energy. In that state the Ti–Ti pairs at 5.30 Å that are parallel in this order have a mean cosine of −0.98, and the Ti–Ti pairs at 6.20 Å that are opposed in this order have a mean cosine of +0.98.", "In a classical Monte Carlo (UppASD) the cooled state orders at 15 K, against 105 K in mean field. Since that state isn't the collinear order that was calculated, neither of its temperatures is given as a value. In one direction its order has next to no stiffness, since its layers or chains are hardly coupled or since couplings cancel, and a lone layer or chain of such spins never quite orders. So the Monte Carlo's figure is only an estimate: the temperature at which the order spreads across the finite sample that was simulated, or across one of its layers. Whether and where the real crystal orders would depend on its anisotropy and on quantum fluctuations, which are left out.", "The remaining notes are on the crystal's structure and ground state.", "The crystal's relaxation began in space group P2_1/m with 24 atoms in the primitive cell, and ended within 0.03 Å of the higher symmetry of space group Cmcm."]}, "run_times": {"this_property": ["r²SCAN+U single point, 4 runs (24 atoms, 36 k-points, spin-polarised): 26 to 48 s each on 4 vCPUs (Intel Xeon), summing to 2.6 min.", "r²SCAN+U single point, 10 runs (48 atoms, spin-polarised): from 9 s (18 k-points) to 25 s (24 k-points) on 16 vCPUs, summing to 2.7 min.", "UppASD, classical Heisenberg Monte Carlo temperature scan with the model's ground state (4 spins and 44 couplings per cell, supercells of some thousands of spins): 54 s on 16 vCPUs (Intel Xeon).", "Together these used 67 vCPU-minutes."]}}